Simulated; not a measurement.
{"material": "amorphous Fe₇₈B₁₂Zr₁₀", "nominal_atomic_percent": {"B": 12.0, "Fe": 78.0, "Zr": 10.0}, "how_its_cells_were_made": "The learned potential PET-OMat-S 1.0 cooled 4 melts of about 100 atoms (starting temperature 2700 to 3400 K) at 73 to 93 K/ps, with its pressure corrected to DFT's, to 45% of their starting temperature, and then to 300 K in a few ps. VASP, in r²SCAN at one k-point, with collinear spin from a ferromagnetic start, then relaxed each glass's atoms and volume at 0 K. So fast a quench leaves more disorder than a real glass has, and the composition may really crystallise or unmix.", "cell": "Number 3 of 4. One cell's values scatter about the glass's.", "atoms_in_the_cell": {"B": 12, "Fe": 78, "Zr": 10}, "structure": {"method": "A learned potential's quench, relaxed in r²SCAN by VASP.", "cubic_cell_side_angstrom": 10.652, "positions_angstrom": {"B": [[0.06, 6.57, 6.05], [8.35, 9.62, 10.15], [10.25, 6.79, 0.82], [3.41, 0.6, 0.42], [1.03, 3.63, 6.76], [5.93, 1.31, 5.8], [2.39, 10.39, 8.13], [3.51, 8.96, 6.29], [3.44, 2.63, 8.42], [5.22, 9.23, 3.65], [0.06, 3.58, 3.78], [1.38, 7.28, 3.15]], "Fe": [[5.52, 2.68, 7.45], [10.19, 8.32, 2.07], [3.91, 0.9, 6.61], [9.94, 3.02, 5.67], [0.27, 5.57, 2.46], [8.49, 6.98, 6.13], [0.51, 3.78, 0.49], [8.85, 5.22, 0.56], [6.56, 8.44, 9.64], [7.34, 0.74, 10.63], [0.25, 1.7, 2.15], [7.89, 6.35, 8.62], [6.91, 8.27, 4.51], [1.7, 3.6, 2.51], [6.53, 6.35, 0.51], [2.78, 1.36, 2.25], [7.05, 0.21, 4.12], [10.13, 2.42, 8.01], [3.23, 7.95, 2.89], [8.92, 9.37, 3.91], [0.33, 9.98, 8.13], [9.32, 2.2, 0.12], [7.69, 2.41, 8.85], [4.39, 7.97, 0.42], [2.61, 6.87, 9.4], [5.06, 4.24, 0.49], [1.65, 10.0, 1.35], [9.1, 0.4, 8.84], [3.72, 0.81, 9.05], [9.23, 5.04, 4.72], [10.37, 7.27, 4.22], [5.45, 1.48, 1.59], [6.76, 5.84, 4.64], [7.22, 3.3, 0.79], [1.8, 10.23, 6.15], [10.41, 8.7, 6.13], [9.27, 3.61, 2.35], [4.79, 1.04, 3.99], [4.79, 3.13, 5.18], [8.63, 8.69, 8.26], [10.47, 7.22, 8.08], [1.6, 7.61, 1.04], [4.35, 8.92, 8.38], [9.68, 10.45, 1.0], [3.11, 2.81, 0.22], [3.77, 6.92, 7.14], [5.99, 4.86, 2.56], [5.14, 10.26, 10.48], [10.12, 4.97, 7.22], [0.05, 8.71, 10.13], [2.02, 7.7, 5.24], [0.97, 4.94, 5.06], [0.42, 5.84, 9.92], [9.25, 4.22, 9.26], [8.11, 1.29, 2.17], [8.01, 1.59, 6.44], [4.63, 7.69, 5.03], [3.34, 9.93, 4.42], [4.21, 3.21, 2.77], [8.15, 9.75, 6.19], [3.14, 3.78, 6.71], [4.11, 9.96, 2.0], [5.42, 7.14, 2.72], [5.47, 9.86, 5.72], [7.98, 4.03, 6.97], [1.95, 8.35, 7.68], [1.74, 5.75, 7.23], [5.39, 2.22, 9.86], [6.56, 4.47, 9.25], [10.26, 0.55, 6.18], [1.73, 1.69, 7.45], [6.37, 7.99, 7.12], [8.61, 7.64, 0.0], [1.56, 3.85, 8.88], [5.17, 6.57, 9.19], [9.51, 1.35, 4.08], [2.6, 9.36, 9.99], [3.96, 4.53, 8.92]], "Zr": [[3.02, 5.52, 1.06], [6.41, 0.08, 8.13], [7.13, 3.03, 4.16], [0.81, 9.91, 3.74], [3.42, 5.41, 4.25], [1.1, 1.11, 10.05], [1.97, 2.16, 4.79], [8.23, 6.55, 2.72], [5.67, 5.32, 6.77], [6.96, 9.31, 1.71]]}}, "density": {"method": "The volume that VASP's r²SCAN gave after the learned potential's quench.", "known_error": "Against 31 measured amorphous metals it was 3% high on average, and its root-mean-square error in a change was 9%.", "g_per_cm3": 7.42}}